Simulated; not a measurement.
{"formula": "Rb4BaPu3O12", "space_group": "R-3", "property": "electric field gradients and quadrupole couplings", "method": {"name": "r²SCAN+U (U = 1 eV on Pu)", "program": "dft", "known_error": "In our tests on 74 crystals, none a known magnet or with a U, 83 quadrupole couplings lay typically 10% from the measured ones, but small ones can be far off, and in four salts with nearly degenerate d orbitals Fe's Mössbauer splittings were mostly 1.6 to 3 times too large."}, "notes": ["The gradients are for atoms at rest. Vzz is the tensor's principal value of largest size. A coupling is the size of eQVzz/h, for the isotope's tabulated quadrupole moment Q (Stone, IAEA, INDC(NDS)-0833, 2021). A site's number counts its element's sites in the structure's order.", "Spin–orbit coupling is left out, which can move the gradients at and beside Pu. In our tests it moved some heavy elements' by next to nothing, and Bi's in Bi₂Se₃ by over half.", "The gradients are those of the magnetic state, whose order, uneven filling of the orbitals or slight distortion can give a site a gradient or an asymmetry that the structure's symmetry forbids. Where it makes a site's atoms differ, the largest is given. An NQR line leaves out the hyperfine field of that order, which would split it.", "The remaining notes are on the crystal's structure and ground state.", "r²SCAN+U can choose the wrong magnetic order, or give one to a crystal that really has none."], "caution": "The crystal's structure or ground state is in some doubt; see the notes after the results.", "values": {"sites": {"Rb1": {"Vzz_1e21_V_per_m2": 5.08, "asymmetry": 0.0, "Vzz_axis": "along c", "isotope": "87Rb", "quadrupole_coupling_size_MHz": 16.4, "highest_NQR_line_MHz": 8.2}, "Rb2": {"Vzz_1e21_V_per_m2": 5.73, "asymmetry": 0.08, "Vzz_axis": "at 45° to its shortest bond (to O)", "isotope": "87Rb", "quadrupole_coupling_size_MHz": 18.5, "highest_NQR_line_MHz": 9.26}, "Ba": {"Vzz_1e21_V_per_m2": -1.14, "asymmetry": 0.0, "isotope": "137Ba", "quadrupole_coupling_size_MHz": 6.5, "highest_NQR_line_MHz": 3.25}, "Pu": {"Vzz_1e21_V_per_m2": null}, "O1": {"Vzz_1e21_V_per_m2": 5.09, "asymmetry": 0.72, "isotope": "17O", "quadrupole_coupling_size_MHz": 3.15, "highest_NQR_line_MHz": 0.873}, "O2": {"Vzz_1e21_V_per_m2": 4.68, "asymmetry": 0.53, "isotope": "17O", "quadrupole_coupling_size_MHz": 2.9, "highest_NQR_line_MHz": 0.828}}}, "structure": {"cell": {"a": 12.497, "c": 7.646}, "sites": [["Rb", "3a", 0, 0, 0], ["Rb", "9e", 0.5, 0, 0], ["Ba", "3b", 0, 0, 0.5], ["Pu", "9d", 0.5, 0, 0.5], ["O", "18f", 0.0108, 0.2559, 0.995], ["O", "18f", 0.0906, 0.1902, 0.6935]], "relaxed_in": "r²SCAN+U (U = 1 eV on Pu)", "starting_structure": "a calculated one from the Alexandria database"}, "ground_state": {"method": "r²SCAN+U", "program": "dft", "energy_above_hull_meV_per_atom": 30, "magnetic_order": "ferromagnetic"}, "notes_on_the_results": {"notes": ["In 10²¹ V/m², Vzz comes out as +52.6 (asymmetry 0.79) at Pu. That isn't given as a value, since the f shell may be partly filled, and this calculation can't be relied on for which of its orbitals are filled.", "The remaining notes are on the crystal's structure and ground state.", "The crystal's relaxation began in space group Im-3m with 20 atoms in the primitive cell, and didn't keep that symmetry.", "The ground state's moments on plutonium are the spins alone, without the orbital moments that spin–orbit coupling brings. The real moments on plutonium, and their order, may be quite different, or they may vanish.", "The electrons with a U may settle in several states, and this is the lowest that a search found in this cell. An order of f orbitals can distort a crystal far more here than it really does."]}, "run_times": {"this_property": ["r²SCAN+U single point with electric field gradients (20 atoms, 160 k-points, spin-polarised): 55 s on 16 vCPUs (Intel Xeon)."]}}